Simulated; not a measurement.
{"formula": "NbReSi", "space_group": "P-62m", "property": "orbital make-up of the electronic states", "method": {"name": "r²SCAN, with Löwdin's projections of the states", "program": "our DFT code", "known_error": "In our tests on 61 crystals, our DFT code and VASP agreed within 0.05 eV on a centre and 1 point on a share nine times in ten, but another choice of orbitals often changes a share by 10 to 60% of itself, and typically moves a centre by 0.1 eV, or by 0.3 for an early metal's d and 0.7 for a metal's p."}, "notes": ["Our DFT code projects the states on free atoms' orbitals, made orthogonal by Löwdin's method, and our own script averages over energy, so counts and shares are approximate.", "A shell's centre is the mean energy of the middle 80% of its filled states, over all its element's atoms, and its marks are the means around their 10% and 90% points. Its count includes its share of the bonds, so a formally empty shell has one too.", "Energies are from the Fermi level, and states are counted down to −12 eV, or −17 for Nb 4d and Si 3p. A shell may have gaps between its marks, so its centre is a mean and needn't be a level. Weight in a distant band can pull a mark far out, and the centre too.", "Densities of states are of both spins, and are converged to about 5%, except beside narrow peaks and in dips. Those at the Fermi level are averaged over about 0.1 eV, so beside a steep edge they take in its tail.", "The rest of the states lies in shells that aren't named, such as most elements' outer s, or in no orbital, as between the atoms. Most metals' empty p shells aren't projected on, so their neighbours' counts and shares take in part of that weight.", "These states are calculated without spin–orbit coupling, which would split Re 5d.", "The remaining notes are on the crystal's structure and ground state.", "A real form can lie above another if it is made at high pressure or temperature. DFT can also misrank two forms, as r²SCAN puts rutile above anatase, and hcp Co above bcc."], "caution": "The crystal's structure or ground state is in some doubt; see the notes after the results.", "structure": {"cell": {"a": 6.826, "c": 3.312}, "sites": [["Nb", "3f", 0.4024, 0, 0], ["Re", "3g", 0.7426, 0, 0.5], ["Si", "1a", 0, 0, 0], ["Si", "2d", "1/3", "2/3", 0.5]], "relaxed_in": "r²SCAN", "starting_structure": "a calculated one from the Materials Project"}, "values": {"filled_shells": {"Nb 4d": {"electrons_per_atom": 4.3, "centre_eV": -3.51, "lower_mark_eV": -7.1, "upper_mark_eV": -0.9}, "Re 5d": {"electrons_per_atom": 6.1, "centre_eV": -3.51, "lower_mark_eV": -6.4, "upper_mark_eV": -1.4}, "Si 3p": {"electrons_per_atom": 2.8, "centre_eV": -4.86, "lower_mark_eV": -7.2, "upper_mark_eV": -2.4}}, "states_at_the_fermi_level_per_eV_per_atom": 0.7, "mean_states_per_eV_per_atom_in_ranges_from_the_fermi_level": {"−1.5 to 0 eV": 0.3, "−0.3 to 0 eV": 0.49, "0 to 0.3 eV": 0.69, "0 to 1.5 eV": 0.88}, "shares_at_the_fermi_level_percent": {"Nb 4d": 54, "Re 5d": 38, "Si 3p": 3, "the rest": 5}, "states_at_the_fermi_level_per_eV_per_atom_of_its_element": {"Nb 4d": 1.13, "Re 5d": 0.79, "Si 3p": 0.072}}, "ground_state": {"method": "r²SCAN", "program": "our DFT code", "energy_above_hull_meV_per_atom": 9, "magnetic_order": "none"}, "notes_on_the_results": {"notes": ["Within 1.5 eV of the Fermi level the density of states, per eV and atom and averaged over about 0.1 eV, is highest (1.10) at +1.00 eV. Within 1.5 eV of the Fermi level it is lowest (0.16) at −0.70 eV.", "The remaining notes are on the crystal's structure and ground state.", "The crystal lies 9 meV per atom above another structure of this formula, one from the Materials Project in space group Ima2."]}, "run_times": {"this_property": ["Our DFT code, r²SCAN single point with density of states (9 atoms, 396 k-points, 2,420-point k-mesh for the density of states): 53 s on 4 vCPUs (AMD EPYC)."]}}